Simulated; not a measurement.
{"series": "The ions of SbH₃₋ₙ(NH2)ₙ, in the gas", "what_changes": "the number of H ligands that NH2 replaces, n", "about": "These values are gathered from the members' own records, and the series may have further members that aren't given here. A pair of members is compared in the methods that have both. The methods disagree on it if two put it in opposite orders, each by more than any stated margin, and it's otherwise too close to tell if one is within that margin. Signs are counted likewise. A percentage is null where the mean size is within the margin. Agreement between methods doesn't show that they're right.", "quantities": [{"quantity": "the vertical ionisation energy, in eV", "methods_and_checks": ["Single points in PySCF, in a triple-zeta basis with diffuse functions (quadruple zeta for CCSD(T)), on ωB97X-D3(BJ) structures, with a shared spin–orbit shift and, unless the value is vertical, zero-point energy. A member may never have been made. The check that follows covers only the members that are marked as within it. On 58 measured vertical ionisation energies of main-group molecules (all closed-shell, and mostly halides, hydrides and organics), ωB97M-V is off by a mean of 0.14 eV (1.3%), which passes the limit of 3% that was set beforehand, as do its trends."], "members": [{"member": "SbH3", "ωB97M-V": 9.83, "PBE0-D3(BJ)": 9.82, "r²SCAN-D4": 9.83, "B2GP-PLYP-D3(BJ)": 9.79, "CCSD(T)": 9.78}, {"member": "SbH2(NH2)", "ωB97M-V": 9.57, "PBE0-D3(BJ)": 9.42, "r²SCAN-D4": 9.34, "B2GP-PLYP-D3(BJ)": 9.53, "CCSD(T)": 9.69}, {"member": "Sb(NH2)3", "ωB97M-V": 8.76, "PBE0-D3(BJ)": 8.56, "r²SCAN-D4": 8.39, "B2GP-PLYP-D3(BJ)": 8.77, "CCSD(T)": 8.81}], "agreement": {"margin": 0.05, "all methods": {"on_each_member's_sign": {"agree": 3, "disagree": 0}, "on_each_pair's_order": {"agree": 3, "disagree": 0}}, "PBE0-D3(BJ) against ωB97M-V": {"on_each_member's_sign": {"agree": 3, "disagree": 0}, "on_each_pair's_order": {"agree": 3, "disagree": 0}, "mean_difference": -0.12, "mean_absolute_difference_as_percent_of_the_mean_size": 1.3, "mean_absolute_difference_in_changes_between_members_as_percent_of_their_mean_size": 17.8}, "r²SCAN-D4 against ωB97M-V": {"on_each_member's_sign": {"agree": 3, "disagree": 0}, "on_each_pair's_order": {"agree": 3, "disagree": 0}, "mean_difference": -0.2, "mean_absolute_difference_as_percent_of_the_mean_size": 2.1, "mean_absolute_difference_in_changes_between_members_as_percent_of_their_mean_size": 34.6}, "B2GP-PLYP-D3(BJ) against ωB97M-V": {"on_each_member's_sign": {"agree": 3, "disagree": 0}, "on_each_pair's_order": {"agree": 3, "disagree": 0}, "mean_difference": -0.0233, "mean_absolute_difference_as_percent_of_the_mean_size": 0.3, "mean_absolute_difference_in_changes_between_members_as_percent_of_their_mean_size": 4.7}, "CCSD(T) against ωB97M-V": {"on_each_member's_sign": {"agree": 3, "disagree": 0}, "on_each_pair's_order": {"agree": 3, "disagree": 0}, "mean_difference": 0.04, "mean_absolute_difference_as_percent_of_the_mean_size": 0.8, "mean_absolute_difference_in_changes_between_members_as_percent_of_their_mean_size": 15.9}}}, {"quantity": "the adiabatic ionisation energy, in eV", "methods_and_checks": ["Single points in PySCF, in a triple-zeta basis with diffuse functions (quadruple zeta for CCSD(T)), on ωB97X-D3(BJ) structures, with a shared spin–orbit shift and, unless the value is vertical, zero-point energy. A member may never have been made. Each ion has the lowest form that any start reached. Other isomers weren't searched for, and may lie lower. The check that follows covers only the members that are marked as within it. On 34 measured adiabatic ionisation energies of main-group molecules (mostly small hydrides, halides and alkyls, and none of Ga, In, Sn or Zn), ωB97M-V is off by a mean of 0.16 eV (1.6%), which passes the limit of 3% that was set beforehand, as do its trends."], "members": [{"member": "SbH3", "ωB97M-V": 9.27, "PBE0-D3(BJ)": 9.27, "r²SCAN-D4": 9.29, "B2GP-PLYP-D3(BJ)": 9.21, "CCSD(T)": 9.22}, {"member": "SbH2(NH2)", "ωB97M-V": 8.56, "PBE0-D3(BJ)": 8.45, "r²SCAN-D4": 8.39, "B2GP-PLYP-D3(BJ)": 8.51, "CCSD(T)": 8.59}, {"member": "Sb(NH2)3", "ωB97M-V": 8.18, "PBE0-D3(BJ)": 7.97, "r²SCAN-D4": 7.85, "B2GP-PLYP-D3(BJ)": 8.12, "CCSD(T)": 8.22}], "agreement": {"margin": 0.05, "all methods": {"on_each_member's_sign": {"agree": 3, "disagree": 0}, "on_each_pair's_order": {"agree": 3, "disagree": 0}}, "PBE0-D3(BJ) against ωB97M-V": {"on_each_member's_sign": {"agree": 3, "disagree": 0}, "on_each_pair's_order": {"agree": 3, "disagree": 0}, "mean_difference": -0.107, "mean_absolute_difference_as_percent_of_the_mean_size": 1.2, "mean_absolute_difference_in_changes_between_members_as_percent_of_their_mean_size": 19.3}, "r²SCAN-D4 against ωB97M-V": {"on_each_member's_sign": {"agree": 3, "disagree": 0}, "on_each_pair's_order": {"agree": 3, "disagree": 0}, "mean_difference": -0.16, "mean_absolute_difference_as_percent_of_the_mean_size": 2.0, "mean_absolute_difference_in_changes_between_members_as_percent_of_their_mean_size": 32.1}, "B2GP-PLYP-D3(BJ) against ωB97M-V": {"on_each_member's_sign": {"agree": 3, "disagree": 0}, "on_each_pair's_order": {"agree": 3, "disagree": 0}, "mean_difference": -0.0567, "mean_absolute_difference_as_percent_of_the_mean_size": 0.7, "mean_absolute_difference_in_changes_between_members_as_percent_of_their_mean_size": 0.9}, "CCSD(T) against ωB97M-V": {"on_each_member's_sign": {"agree": 3, "disagree": 0}, "on_each_pair's_order": {"agree": 3, "disagree": 0}, "mean_difference": 0.00667, "mean_absolute_difference_as_percent_of_the_mean_size": 0.5, "mean_absolute_difference_in_changes_between_members_as_percent_of_their_mean_size": 8.3}}}, {"quantity": "the peak of the total cross section for ionisation by electrons, in Å²", "methods_and_checks": ["The binary-encounter-Bethe (BEB) model, on PySCF's Hartree–Fock orbitals with its threshold moved to DFT's ionisation energy, or on G₀W₀'s levels from ωB97X-D3(BJ). Both have core potentials beyond Ne. On 13 measured peak cross sections of main-group molecules (etchants, CO2 and halides of Si, Ga, Ge and Sn), BEB on Hartree–Fock's levels is off by a mean of 1.54 Å² (20.6%), and it misses the limits that were set beforehand (20% in values, 50% in their differences, and 85% of those with the right sign). On those 13, BEB on G₀W₀'s levels is off by 22.7%, and misses the limits too. On 7 more (alcohols, oxides of nitrogen and C2H2), which are too few to judge, the two are off by 12.5% and 20.6%, or 16.1% and 19.5% with a rough value for SiMe4."], "members": [{"member": "SbH3", "BEB on Hartree–Fock's levels": 6.08, "BEB on G₀W₀'s levels": 6.34}, {"member": "SbH2(NH2)", "BEB on Hartree–Fock's levels": 7.9, "BEB on G₀W₀'s levels": 8.54}, {"member": "Sb(NH2)3", "BEB on Hartree–Fock's levels": 11.9, "BEB on G₀W₀'s levels": 13.4}], "agreement": {"BEB on G₀W₀'s levels against BEB on Hartree–Fock's levels": {"on_each_member's_sign": {"agree": 3, "disagree": 0}, "on_each_pair's_order": {"agree": 3, "disagree": 0}, "mean_difference": 0.8, "mean_absolute_difference_as_percent_of_the_mean_size": 9.3, "mean_absolute_difference_in_changes_between_members_as_percent_of_their_mean_size": 21.3}}}, {"quantity": "the mean static electronic polarisability, in Å³", "methods_and_checks": ["ωB97M-V without its VV10 term, in PySCF, with all electrons in x2c-TZVPPall and diffuse functions. The polarisability is the electronic part alone, from the dipole in small static fields. The check that follows covers only the members that are marked as within it. On 16 measured polarisabilities (of hydrides, halides, three metallocenes and OsO4), ωB97M-V is off by a mean of 0.31 Å³ (3.6%), which passes the limit of 6% that was set beforehand, as do its trends."], "members": [{"member": "SbH3", "ωB97M-V": 6.85}, {"member": "SbH2(NH2)", "ωB97M-V": 8.01}, {"member": "Sb(NH2)3", "ωB97M-V": 10.6}]}]}